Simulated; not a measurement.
{"formula": "Tm6UO12", "space_group": "R-3", "property": "point defect", "of": {"defect": "interstitial U"}, "method": {"name": "HSE06 supercell at one k-point, with the atoms held where r²SCAN left them after a search in PBEsol, and corrected for its size", "program": "VASP 6.6.1, with our DFT code for the band gap and the permittivities, and pydefect 0.10.1 for the correction"}, "notes": ["Charges from +4 to +2 were calculated, in a supercell of 76 atoms whose images lie 9.8 Å apart. There, at one mean-value k-point, away from Γ, VASP relaxed seven defect structures with PBEsol, and then, with r²SCAN, the best at each charge that the defect held. A relaxation stops, often at its first step in the second functional, once it is predicted to gain under 4 meV more in the first or 8 meV in the second, and that gain is counted. One that runs out of steps may have up to 50 meV left. The size correction (after Kumagai and Oba) uses a static permittivity of 13.9 to 15.1 by axis.", "Only its likeliest places were calculated, so a lower one may have been missed.", "The remaining notes are on the crystal's structure and ground state.", "Tm is calculated as trivalent, with its 4f electrons held in the core, so their moment and levels are left out. Its PAW file is pslibrary's, regenerated with an added f projector that was set by agreement with VASP.", "Tm's empty 4f level may really lie below the conduction band, and narrow the gap.", "Where empty 5f levels set the gap, that in r²SCAN can be far narrower than a hybrid functional's, and we haven't tested it against measurement.", "With spin–orbit coupling a gap in r²SCAN is usually too narrow, so it needn't be nearer the real one than the gap without.", "The ground state's values with spin–orbit coupling are our DFT code's without it, plus the changes that VASP finds in r²SCAN, since our DFT code can't add it with our PAW files that hold 4f electrons in the core."], "caution": "Some of these results are doubtful; see the notes after them.", "values": {"stable_charges": null, "transition_levels": null}, "structure": {"cell": {"a": 9.787, "c": 9.18}, "sites": [["Tm", "18f", 0.0356, 0.2499, 0.6403], ["U", "3a", 0, 0, 0], ["O", "18f", 0.029, 0.2187, 0.3964], ["O", "18f", 0.0331, 0.1976, 0.8851]], "relaxed_in": "r²SCAN", "starting_structure": "a calculated one from the Open Quantum Materials Database"}, "ground_state": {"method": "r²SCAN", "program": "our DFT code", "energy_above_hull_meV_per_atom": 0, "magnetic_order_without_4f_moments": "none"}, "notes_on_the_results": {"notes": ["VASP then ran HSE06 on two of the defect's structures and on the perfect cell, with the atoms held. Those are the states that were stable in r²SCAN or might become so, with any other spin that lay lowest in PBEsol but that neither of the two could hold, and the hybrid hasn't tested any other charge. The valence-band top is the perfect cell's highest level, moved by r²SCAN's step from its k-point to the true top, and the gap of 3.7 eV is HSE06's by our DFT code. These values leave out spin–orbit coupling, which narrows the ground state's gap by 0.18 eV. The 4f electrons of Tm are held in the core, so any band edge, level or trapping that they would bring is left out.", "Its levels in HSE06 aren't settled, since not every run finished soundly.", "Counting from the valence-band top, the study from r²SCAN's energies, in the same gap, has (+4/+3) not settled; (+3/+2) not settled; (+2/+1) not settled; (+1/0) not settled. Not all of that study's levels are settled.", "These further numbers aren't settled. HSE06 has only a state at a charge of +3, and so no level.", "The remaining notes are on the crystal's structure and ground state.", "The ground state's band edges weren't searched for again with spin–orbit coupling, so its gap with that may be too wide."], "on_the_method": {"known_error": "This sort of defect wasn't checked systematically, but donors' levels deeper than 0.1 eV were 0.3 eV from measured ones on average, and anion vacancies' 0.5 eV."}}, "run_times": {"this_property": ["Our DFT code, r²SCAN single point (19 atoms, 54 k-points): 11 s on 4 vCPUs (AMD EPYC).", "Our DFT code, HSE06 single point with band energies (19 atoms, 54 k-points, bands at 1 k-point): 93 s on 16 vCPUs (AMD EPYC).", "Our DFT code, r²SCAN single point with band energies (19 atoms, 100 k-points, bands at 4 k-points): 16 s on 4 vCPUs (AMD EPYC).", "Our DFT code, r²SCAN DFPT Γ-point phonons, permittivity and Born charges with their ground state (19 atoms, 81 k-points, 200-point k-mesh for the field's response in a reduced basis): 10 min on 16 vCPUs (AMD EPYC).", "pydefect, finite-size charge corrections, 9 runs: 2 to 3 s each on 4 vCPUs, summing to 20 s.", "Its runs, timed or not, include those on the perfect crystal, and the semilocal search for the defect's structures."]}}